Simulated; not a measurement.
{"material": "amorphous SiO₂/largely crystalline HfO₂ with an oxide layer of 50% Ge and 50% Lu, at 10.9×10¹⁴ cations/cm²", "family": "thinner and thicker dipole layers between amorphous silica and largely crystalline hafnia", "design": {"dopant": "Ge", "codopant": "Lu", "share": 50, "cations": 12}, "added_cations_1e14_per_cm2": {"Ge": 5.44, "Lu": 5.44}, "method": "Learned potentials made this structure. NEP89 quenched the two films, and PET-MAD relaxed them, and then, with every mass set to 25 u, melted the middle of the stack at 5000 K, held it at 3200 K for 4.5 ps, cooled it to 1400 K in 9 ps and then to 100 K, and relaxed it. r²SCAN at 500 eV (PAW, Γ point, dipole correction) then relaxed it for up to 12 steps, towards 0.12 eV/Å. Atoms tagged 0 stayed where the potentials put them, and those tagged 2 moved as one body. The undoped stacks' and crystalline oxides' values were calculated beforehand in the DFT code, with the same PAW files. A threshold shift is the vacuum step of a blank, which is the same stack with a layer of HfO₂, less this stack's. The blank's layer has as many cations as this one. What HSE06 adds to the blank is taken from a blank with eight. No cell was tested for whether bonds still join the silica to the hafnia.", "check_against_measurements": "At this dose the method failed its check. With La, Al and Y, mean shifts from the blank were 0.37 V off, where predicting no shift gives 0.29, though the three came out in the measured order. From the stack with no layer, which wasn't the check's zero, they were 0.20 V off. The measured values were interpolated or scaled from other doses, and the other elements and quantities are unchecked at this one. No measured shift was compared for Ge. No measured shift was compared for Lu.", "limits": "There is no silicon channel, gate metal or fixed charge, and the layer was put at the interface by hand. The potentials have no explicit long-range electrostatics. PET-MAD's energies favour large dipoles more than r²SCAN's do, so it probably exaggerates differences between layers. The slab's free faces can set its gap. The melt's height is fixed by an assumed volume for each oxide, which the added thickness mostly repeats.", "note": "This is one small glass. Its step scatters from glass to glass by 0.6 to 1.2 V, depending on the layer, so only the mean of many is a prediction. A state's shares are as the DFT code divides it among the atoms, and another division would give other shares.", "zero_of_the_shifts": "The blank only adds HfO₂ to HfO₂, which should shift nothing, yet its vacuum step lies 0.41 ± 0.05 V from that of the stack with no layer, for an unknown cause. So the zero of these shifts is unsure by about that much, and those from the blank were mostly more negative than the measured ones. This layer's mean shift is negative from the blank and positive from the stack with no layer, so the calculation doesn't show which way it moves a threshold.", "threshold_shift_of_all_cells_V": {"mean": -0.181, "standard_error": 0.082, "cells": 127, "mean_from_the_stack_with_no_layer": 0.219}, "r2SCAN": {"vacuum_step_hafnia_less_silica_eV": -0.215, "slab_gap_eV": 3.709, "highest_filled_state_shares": {"O": 0.94, "Si": 0.0, "Hf": 0.04, "Lu": 0.01, "Ge": 0.0}, "lowest_empty_state_shares": {"O": 0.62, "Si": 0.03, "Hf": 0.03, "Lu": 0.07, "Ge": 0.24}, "threshold_shift_V": -1.724, "largest_force_left_eV_per_angstrom": 0.1, "dopants": {"Ge": {"effective_coordination_number": 3.88, "oxygen_bond_angstrom": 1.756, "share_of_its_oxygens_on_Si": 0.14, "share_of_its_oxygens_on_Hf": 0.5}, "Lu": {"effective_coordination_number": 5.37, "oxygen_bond_angstrom": 2.202, "share_of_its_oxygens_on_Si": 0.19, "share_of_its_oxygens_on_Hf": 0.62}}, "Si_O_Si_bridges": 45, "oxygens_on_one_Si": 6, "O_O_bonds": 0}, "structure_from_the_learned_potentials": {"cell_angstrom": [10.5, 10.5, 30.0], "elements": "O O Si O O O O Si O O O Si O O O Si O Si Si O O O O O O O Si O Si Si O O O Si O O Si O Si O Si O O O O Si O O Si O Si O O O O Si O O Si O O Si Si O O Si Si O Si Si O O O Hf O Hf O Hf Hf Hf Hf Hf O O O O O Hf O O O O O O O Hf O Hf O Hf O Hf O O Hf O Hf O Hf O O O Hf O O O O Hf O O O O O Hf O Hf Hf O O O Hf O Hf O O O O Hf O Hf O O O O Lu O O O O Lu O O O Lu O O O O O Ge O Lu O O Ge Ge Ge Lu Ge O Lu O O O O O Ge", "tags": "011101100111100111110100110110010101000001100110000011000111101100001101111222121222221211121211222122211122121111222122121211211211111122222121111111111111111111111111111111111", "positions_angstrom": [[8.967, 6.445, 8.086], [10.017, 0.446, 12.62], [1.964, 3.493, 11.822], [5.11, 6.838, 9.625], [9.405, 0.626, 7.972], [8.95, 4.747, 12.815], [9.257, 4.975, 10.216], [9.169, 3.607, 6.217], [5.308, 5.463, 5.258], [5.764, 3.15, 13.241], [8.443, 9.057, 12.665], [6.098, 7.796, 10.508], [5.789, 9.388, 10.339], [7.286, 8.563, 7.85], [1.901, 3.538, 7.499], [0.272, 1.386, 11.519], [8.444, 0.151, 10.482], [2.054, 4.381, 8.871], [9.639, 10.397, 9.381], [2.888, 9.327, 9.591], [4.008, 9.13, 7.339], [3.632, 4.754, 9.082], [6.119, 5.39, 7.691], [0.86, 5.498, 8.759], [3.684, 6.586, 17.162], [7.505, 1.174, 12.742], [3.455, 10.267, 8.334], [7.358, 3.48, 11.248], [2.85, 9.215, 11.26], [6.698, 5.622, 6.139], [3.082, 10.198, 5.177], [0.425, 0.602, 10.105], [2.336, 0.606, 7.51], [8.489, 0.046, 12.108], [7.866, 4.524, 5.792], [1.589, 1.959, 12.224], [9.377, 0.523, 6.345], [7.292, 7.122, 5.783], [1.704, 3.716, 5.896], [3.676, 7.601, 5.043], [1.979, 0.696, 5.915], [1.386, 9.149, 11.85], [6.077, 7.445, 12.141], [3.804, 6.419, 7.223], [4.608, 0.813, 8.857], [4.389, 4.005, 13.299], [5.725, 1.606, 10.97], [8.884, 2.026, 5.893], [8.414, 7.812, 8.76], [9.402, 3.874, 7.802], [4.685, 5.792, 8.414], [0.396, 0.261, 5.768], [1.666, 3.604, 10.239], [1.841, 8.939, 14.914], [2.661, 4.949, 5.333], [9.754, 5.168, 8.707], [0.123, 4.007, 5.535], [9.803, 2.668, 11.323], [6.577, 2.348, 12.087], [3.603, 7.936, 12.059], [7.633, 7.484, 10.132], [7.172, 8.71, 6.216], [8.87, 3.977, 11.398], [4.476, 5.602, 13.176], [8.358, 9.813, 5.847], [4.127, 9.036, 5.722], [3.829, 6.07, 5.64], [2.122, 2.226, 5.34], [4.684, 7.187, 13.004], [4.985, 0.319, 10.417], [5.762, 9.239, 5.55], [9.676, 8.8, 9.077], [10.258, 6.718, 14.28], [5.609, 6.775, 16.481], [10.316, 3.778, 15.08], [3.873, 9.496, 23.422], [0.371, 5.615, 24.902], [2.12, 1.659, 24.526], [5.637, 5.787, 20.843], [7.368, 4.252, 23.432], [3.847, 3.245, 19.509], [2.121, 6.912, 24.53], [9.111, 5.662, 22.95], [7.373, 8.06, 24.957], [9.108, 0.411, 22.939], [0.37, 8.057, 24.953], [5.332, 1.832, 18.817], [0.37, 4.249, 23.428], [5.624, 9.854, 19.255], [5.126, 7.668, 14.514], [9.184, 7.484, 18.72], [5.623, 8.382, 23.141], [3.772, 9.682, 17.154], [2.12, 5.661, 22.947], [0.299, 7.1, 20.924], [0.381, 8.695, 19.528], [7.368, 2.807, 24.955], [7.37, 9.498, 23.422], [9.117, 3.136, 23.138], [9.073, 5.967, 20.789], [9.12, 8.382, 23.138], [0.369, 9.497, 23.424], [7.365, 0.365, 24.896], [0.504, 4.552, 21.266], [7.475, 8.689, 19.336], [0.415, 9.786, 21.318], [9.116, 1.661, 24.524], [5.619, 3.135, 23.141], [2.12, 0.715, 20.866], [5.622, 5.664, 22.949], [3.778, 4.504, 21.263], [3.992, 6.985, 20.722], [0.286, 3.213, 19.625], [3.484, 3.474, 17.329], [3.872, 0.362, 24.895], [2.122, 3.132, 23.136], [0.371, 2.805, 24.948], [9.057, 0.75, 20.854], [5.618, 0.412, 22.937], [3.871, 8.056, 24.953], [7.234, 1.792, 20.899], [2.121, 8.382, 23.138], [6.017, 7.601, 18.239], [5.622, 6.911, 24.535], [9.24, 4.67, 19.364], [5.476, 0.348, 17.343], [5.618, 1.658, 24.525], [7.341, 9.727, 21.214], [3.94, 1.846, 21.017], [0.362, 0.364, 24.895], [5.584, 0.649, 20.839], [5.513, 4.542, 19.295], [2.112, 5.979, 20.884], [0.34, 1.813, 21.146], [7.556, 7.078, 15.895], [2.082, 2.21, 19.367], [7.367, 5.615, 24.912], [9.119, 6.912, 24.534], [3.867, 2.804, 24.955], [3.871, 4.248, 23.429], [2.118, 0.409, 22.942], [5.457, 1.878, 16.084], [3.87, 5.614, 24.904], [3.879, 9.785, 21.274], [0.283, 8.838, 13.588], [9.214, 9.166, 15.349], [5.734, 4.871, 16.066], [7.383, 4.594, 21.297], [6.651, 10.08, 15.306], [9.762, 7.317, 16.581], [3.547, 3.56, 12.018], [0.866, 5.828, 16.774], [1.984, 7.281, 19.12], [7.432, 3.343, 19.312], [0.741, 8.875, 17.369], [3.659, 3.586, 14.716], [2.198, 4.796, 19.144], [9.207, 9.851, 19.432], [1.856, 0.931, 16.163], [8.225, 10.465, 16.047], [3.803, 0.036, 11.518], [1.793, 2.912, 16.074], [7.293, 7.059, 20.608], [1.242, 4.583, 12.807], [2.044, 9.731, 16.441], [4.804, 3.452, 16.169], [10.34, 5.046, 13.818], [7.236, 8.331, 14.234], [2.187, 6.058, 17.821], [0.248, 3.072, 17.482], [3.832, 8.612, 19.312], [7.848, 3.57, 17.155], [9.177, 2.064, 19.3], [9.122, 1.417, 15.737], [2.073, 9.892, 19.372], [7.472, 10.299, 17.644], [9.287, 3.013, 16.493]]}, "structure_after_r2SCAN": {"cell_angstrom": [10.5, 10.5, 30.0], "elements": "O O Si O O O O Si O O O Si O O O Si O Si Si O O O O O O O Si O Si Si O O O Si O O Si O Si O Si O O O O Si O O Si O Si O O O O Si O O Si O O Si Si O O Si Si O Si Si O O O Hf O Hf O Hf Hf Hf Hf Hf O O O O O Hf O O O O O O O Hf O Hf O Hf O Hf O O Hf O Hf O Hf O O O Hf O O O O Hf O O O O O Hf O Hf Hf O O O Hf O Hf O O O O Hf O Hf O O O O Lu O O O O Lu O O O Lu O O O O O Ge O Lu O O Ge Ge Ge Lu Ge O Lu O O O O O Ge", "tags": "011101100111100111110100110110010101000001100110000011000111101100001101111222121222221211121211222122211122121111222122121211211211111122222121111111111111111111111111111111111", "positions_angstrom": [[8.967, 6.445, 8.086], [10.004, 0.458, 12.591], [1.972, 3.496, 11.752], [5.095, 6.859, 9.601], [9.405, 0.626, 7.972], [8.905, 4.72, 12.771], [9.26, 5.0, 10.21], [9.169, 3.607, 6.217], [5.308, 5.463, 5.258], [5.789, 3.244, 13.149], [8.396, 9.077, 12.558], [6.087, 7.809, 10.485], [5.779, 9.401, 10.336], [7.286, 8.563, 7.85], [1.901, 3.538, 7.499], [0.272, 1.403, 11.506], [8.435, 0.211, 10.445], [2.052, 4.381, 8.861], [9.643, 10.41, 9.382], [2.878, 9.318, 9.557], [4.008, 9.13, 7.339], [3.626, 4.762, 9.08], [6.119, 5.39, 7.691], [0.86, 5.498, 8.759], [3.633, 6.476, 16.814], [7.514, 1.226, 12.71], [3.455, 10.267, 8.334], [7.356, 3.456, 11.131], [2.814, 9.222, 11.217], [6.698, 5.622, 6.139], [3.082, 10.198, 5.177], [0.434, 0.616, 10.091], [2.336, 0.606, 7.51], [8.471, 0.082, 12.071], [7.866, 4.524, 5.792], [1.579, 1.987, 12.227], [9.377, 0.523, 6.345], [7.292, 7.122, 5.783], [1.704, 3.716, 5.896], [3.676, 7.601, 5.043], [1.979, 0.696, 5.915], [1.333, 9.144, 11.743], [6.044, 7.453, 12.107], [3.804, 6.419, 7.223], [4.608, 0.813, 8.857], [4.386, 4.044, 13.174], [5.686, 1.605, 10.982], [8.884, 2.026, 5.893], [8.414, 7.812, 8.76], [9.402, 3.874, 7.802], [4.685, 5.792, 8.414], [0.396, 0.261, 5.768], [1.654, 3.536, 10.172], [1.899, 8.924, 14.716], [2.661, 4.949, 5.333], [9.754, 5.168, 8.707], [0.123, 4.007, 5.535], [9.809, 2.68, 11.279], [6.578, 2.375, 12.038], [3.571, 7.965, 12.016], [7.619, 7.478, 10.119], [7.172, 8.71, 6.216], [8.851, 3.967, 11.35], [4.409, 5.637, 13.066], [8.358, 9.813, 5.847], [4.127, 9.036, 5.722], [3.829, 6.07, 5.64], [2.122, 2.226, 5.34], [4.64, 7.215, 12.965], [4.96, 0.322, 10.42], [5.762, 9.239, 5.55], [9.665, 8.807, 9.089], [10.221, 6.721, 14.137], [5.585, 6.746, 16.405], [10.374, 3.749, 14.893], [3.924, 9.597, 23.171], [0.423, 5.716, 24.651], [2.171, 1.761, 24.274], [5.69, 5.887, 20.576], [7.42, 4.353, 23.181], [3.901, 3.307, 19.285], [2.173, 7.013, 24.279], [9.162, 5.764, 22.7], [7.424, 8.161, 24.706], [9.16, 0.513, 22.688], [0.422, 8.159, 24.702], [5.379, 1.879, 18.584], [0.422, 4.35, 23.176], [5.673, 9.915, 19.024], [5.11, 7.677, 14.461], [9.196, 7.489, 18.596], [5.675, 8.483, 22.89], [3.838, 9.619, 16.942], [2.171, 5.762, 22.696], [0.376, 7.185, 20.695], [0.431, 8.764, 19.316], [7.42, 2.908, 24.704], [7.422, 9.599, 23.171], [9.169, 3.237, 22.888], [9.14, 6.047, 20.528], [9.171, 8.483, 22.887], [0.421, 9.598, 23.173], [7.417, 0.466, 24.646], [0.541, 4.642, 21.022], [7.489, 8.747, 19.181], [0.464, 9.884, 21.068], [9.168, 1.763, 24.274], [5.67, 3.237, 22.89], [2.162, 0.802, 20.621], [5.674, 5.765, 22.698], [3.834, 4.581, 21.007], [4.022, 7.06, 20.547], [0.336, 3.282, 19.4], [3.523, 3.459, 17.136], [3.924, 0.463, 24.644], [2.174, 3.234, 22.885], [0.422, 2.906, 24.697], [9.11, 0.826, 20.603], [5.669, 0.514, 22.686], [3.923, 8.158, 24.702], [7.286, 1.87, 20.658], [2.172, 8.484, 22.887], [5.925, 7.541, 18.204], [5.674, 7.012, 24.284], [9.291, 4.731, 19.111], [5.507, 0.354, 17.112], [5.67, 1.759, 24.274], [7.375, 9.815, 20.977], [3.993, 1.933, 20.796], [0.414, 0.466, 24.644], [5.631, 0.748, 20.595], [5.555, 4.624, 19.022], [2.168, 6.046, 20.65], [0.378, 1.9, 20.915], [7.533, 7.111, 15.837], [2.134, 2.279, 19.149], [7.419, 5.716, 24.662], [9.171, 7.014, 24.283], [3.919, 2.906, 24.704], [3.922, 4.35, 23.178], [2.169, 0.511, 22.691], [5.468, 1.877, 15.855], [3.922, 5.716, 24.653], [3.925, 9.879, 21.03], [0.261, 8.796, 13.496], [9.218, 9.152, 15.197], [5.773, 4.872, 15.842], [7.425, 4.68, 21.025], [6.672, 10.107, 15.104], [9.705, 7.323, 16.479], [3.559, 3.573, 11.891], [0.781, 5.87, 16.616], [2.06, 7.34, 18.868], [7.474, 3.415, 19.086], [0.754, 8.874, 17.161], [3.65, 3.588, 14.56], [2.213, 4.843, 18.908], [9.238, 9.885, 19.21], [1.933, 0.879, 16.0], [8.252, 10.484, 15.849], [3.753, 0.047, 11.489], [1.852, 2.85, 15.87], [7.35, 7.156, 20.463], [1.249, 4.641, 12.66], [2.103, 9.68, 16.264], [4.844, 3.459, 15.989], [10.348, 5.05, 13.695], [7.219, 8.297, 14.124], [2.157, 6.09, 17.59], [0.313, 3.078, 17.275], [3.883, 8.686, 19.162], [7.894, 3.598, 16.913], [9.225, 2.119, 19.049], [9.182, 1.411, 15.558], [2.109, 9.965, 19.127], [7.497, 10.287, 17.434], [9.346, 3.014, 16.307]]}, "run_times": ["melt and quench of 2 cells with the learned potential PET-MAD, 64 runs (177 atoms): 4,263 to 6,006 s each on 4 vCPUs (AMD EPYC).", "r²SCAN relaxation, 127 runs (177 atoms): 154 to 1,325 s each on 16 vCPUs (AMD EPYC, Intel Xeon).", "HSE06 single point, 4 runs (177 atoms): 616 to 988 s each on 16 vCPUs (AMD EPYC, Intel Xeon).", "r²SCAN relaxation (177 atoms): 655 s on 16 vCPUs (Intel Xeon)."]}